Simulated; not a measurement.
{"title": "H₂O(g) → OH* + H*, at two bonded surface atoms (bare C and bare C) on otherwise H-covered diamond(110)", "sort": "dissociative adsorption", "process": "epitaxy on diamond from the vapour, or its doping, pretreatment or contamination", "equation": "H₂O(g) → OH* + H*", "surface": "H-covered diamond(110): unreconstructed. Each dangling bond bears H, except at the reacting site. The site is two bonded surface atoms (C and C), which are bare. What it costs to uncover a site isn't counted. In the equation, * marks a group on the surface.", "molecules": ["water"], "series": [{"series": "dissociative adsorption, as the crystal changes (reaction: H₂O(g) → OH* + H*; face: (110); cover of the other sites: H; site: two bonded surface atoms)", "what_changes": "the crystal", "here": "diamond, at two bonded surface atoms (bare C and bare C)"}, {"series": "dissociative adsorption, as the face changes (reaction: H₂O(g) → OH* + H*; crystal: diamond; cover of the other sites: H)", "what_changes": "the face", "here": "(110), at two bonded surface atoms (bare C and bare C)"}, {"series": "dissociative adsorption, as the reaction changes (crystal: diamond; face: (110); cover of the other sites: H; at two bonded surface atoms (bare C and bare C))", "what_changes": "the reaction", "here": "H₂O(g) → OH* + H*"}], "method": {"slab": "The slab has 4 atomic layers, and was built at the bulk's r²SCAN+rVV10 lattice constants. Its lowest layer is held, as is the underside's ending of H. The top's reconstruction and cover were chosen, and weren't tested against others. For this record DFT relaxed all but the 48 held atoms of the slab's 142 (C₉₆H₄₆), in a periodic cell of 10.06 by 10.67 Å at 90° (1.07 nm²) that is 20 Å high.", "dft": "Plane-wave PAW DFT in our DFT code, with a cutoff of 540 eV (around which the plane waves fade out), a 2×2 mesh of k-points shifted from Γ by 0.5 and 0.5 of a step, Gaussian smearing of 0.02 eV and a dipole correction. Each gas is one molecule in a box, at the same cutoff. Structures were converged on r²SCAN+rVV10's own forces, to 0.03 eV/Å unless a doubt says otherwise, by our optimiser, in which a learned potential only chooses the next point. Each energy is then a single point with a search for lower electronic states, magnetic ones included. The values in HSE06-D3(BJ), rev-vdW-DF2, RPBE and ωB97M-V are such single points on r²SCAN+rVV10's structures, and not those methods' own minima or saddles. RPBE has no dispersion term, so can put a state that dispersion binds, as it does a large adsorbed molecule, far too high.", "search": "Paths were searched with the potential PET-MAD (PET-MAD-S 1.6, learned from r²SCAN without spin), with D3(BJ) added. From 2 choices of reacting atoms it relaxed 318 poses with the bonds half made, tried to climb from 37 of them to saddles, and drove the bonds from 30 other starts, and found 50 paths, repeats included. 2 of the lowest paths were then tried in DFT. A path, or another reaction altogether, may exist.", "zero_point_terms": "They are harmonic, from the vibrations of 11 atoms at and around the reacting bonds, with all the others held. Each is for r²SCAN+rVV10's own states, and needn't suit a method whose value is between others."}, "known_errors": ["This sort of step missed our check against measurements. Against 3 measured activation energies of hydrides' and HCl's sticking on Si(001) and Ge(001), with zero-point terms added and the lowest of our mechanisms for each, r²SCAN+rVV10 was off by 0.33 eV on average (98% of their mean size), and too low in each. On the same structures the error was 0.26 eV (77%) in HSE06-D3(BJ), 0.21 eV (62%) in rev-vdW-DF2, 0.19 eV (57%) in RPBE. An apparent activation energy of sticking is only a rough measure of the saddle's energy from the gas.", "In 94 random steps of this kind, a second search with two to four times the tries found a path more than 0.1 eV lower, or one with no barrier, in 6, where barriers averaged 1.0 eV. Six slower ones hadn't ended, and neither search can find a mechanism that wasn't among its routes.", "On our structures, mostly of non-metals, VASP's single points repeated 133 of r²SCAN+rVV10's barriers to 0.008 eV on average (1% of their mean size), and 159 reaction energies to 0.012 eV (1%). A finer k-mesh moved such values by under 0.01 eV on average (under 1%), and by 0.17 eV at most.", "Energies are electronic ones, extrapolated to no smearing, with no zero-point, thermal or entropy terms and no spin–orbit coupling. They hold for this slab and coverage, and the slab's size wasn't varied for this case."], "reacting_bonds": {"where_the_product's_search_began": "OH goes to a surface C atom and H to the other", "bonds_to_form": ["O143–C6", "H144–C11"], "bonds_to_break": ["O143–H144"]}, "outcome": "No path for this step was found, so the barrier is unknown. One search ended thus: “The search hadn't ended after 540 DFT calculations.” The product is the lowest that a separate search with the potential found, relaxed by DFT.", "values": [{"quantity": "barrier", "definition": "No path was found.", "eV": null}, {"quantity": "adsorption energy", "definition": "The energy of the adsorbed complex less that of the reactants apart. It's negative where the gas binds, before it reacts. Only places near the reacting sites were searched.", "eV": {"r²SCAN+rVV10": -0.35, "HSE06-D3(BJ)": -0.32, "rev-vdW-DF2": -0.34, "RPBE": -0.1, "ωB97M-V": -0.33}, "agreement": "The slab's 4 methods with dispersion agree on the sign, and span 0.03 eV, or 9% of r²SCAN+rVV10's value. RPBE, without dispersion, has the same sign as r²SCAN+rVV10.", "zero_point_term_to_add_eV": {"r²SCAN+rVV10": 0.04}}, {"quantity": "reaction energy", "definition": "The energy of the surface after the step less that of the reactants apart. It's negative where the step releases energy.", "eV": {"r²SCAN+rVV10": -2.36, "HSE06-D3(BJ)": -2.46, "rev-vdW-DF2": -2.24, "RPBE": -1.61, "ωB97M-V": -2.69}, "agreement": "The slab's 4 methods with dispersion agree on the sign, and span 0.45 eV, or 19% of r²SCAN+rVV10's value. RPBE, without dispersion, has the same sign as r²SCAN+rVV10.", "zero_point_term_to_add_eV": {"r²SCAN+rVV10": 0.21}}], "states": {"about": "All of these are r²SCAN+rVV10's, unless a key names another method. An atom's number is its place in the cell, and a bonded neighbour is any atom within about 1.3 times the sum of the covalent radii, which at a saddle can be a mere contact. Energies count from the surface before the step, with any arriving gas far away. Stiff vibrations are the harmonic ones above 1300 cm⁻¹, of the atoms around the reacting bonds alone. Atoms' moments are Hirshfeld's. A slab's gap and edges are those of the whole thin slab at its k-points, surface states and underside included, so they aren't the material's own. Those points omit Γ, so they can overstate even the slab's gap, and serve only to compare states. Where a molecule has no bound empty level, its LUMO is a state of its box. The dipole is the whole cell's, and is positive where its positive end is on top.", "in_order": [{"state": "the surface before the step", "is": "a minimum", "stiff_vibrations_per_cm": [1325, 1381, 3054, 3054], "bonded_neighbours_Å": {"C6": "C11 1.41, C10 1.49, C30 1.51", "C11": "C6 1.41, C7 1.49, C35 1.51"}, "bader_charges_e": {"C6": -0.09, "C11": -0.09}, "moments_muB": {"cell": 0.0, "C6": 0.39, "C11": -0.39}, "gap_eV": {"r²SCAN+rVV10": 2.41, "HSE06-D3(BJ)": 3.13}, "band_edges_from_the_vacuum_eV": {"r²SCAN+rVV10": {"highest_filled": -3.79, "lowest_empty": -1.38}, "HSE06-D3(BJ)": {"highest_filled": -4.22, "lowest_empty": -1.09}}, "dipole_e_Å": -0.17}, {"state": "the arriving gas", "is": "a molecule of H₂O", "lengths_Å": {"O143–H144": 0.96}, "stiff_vibrations_per_cm": [1642, 3812, 3915], "bonded_neighbours_Å": {"O143": "H144 0.96, H145 0.96", "H144": "O143 0.96"}, "bader_charges_e": {"O143": -1.14, "H144": 0.57}, "homo_lumo_gap_eV": {"r²SCAN+rVV10": 7.22, "HSE06-D3(BJ)": 7.97}}, {"state": "the adsorbed complex", "is": "a minimum off the path, the lowest that was found with the gas whole, which may lie at another site", "energy_eV": -0.35, "lengths_Å": {"O143–H144": 0.98, "H144–C6": 2.09, "H144–C11": 2.68}, "stiff_vibrations_per_cm": [1328, 1383, 1626, 3049, 3051, 3478, 3850], "bonded_neighbours_Å": {"C6": "C11 1.41, C10 1.49, C30 1.52", "C11": "C6 1.41, C7 1.49, C35 1.51", "O143": "H145 0.96, H144 0.98", "H144": "O143 0.98"}, "bader_charges_e": {"C6": -0.12, "C11": -0.1, "O143": -1.17, "H144": 0.57, "sum over the atoms from the gas": -0.05}, "moments_muB": {"cell": 0.0, "C11": -0.36, "C6": 0.33}, "gap_eV": {"r²SCAN+rVV10": 2.05, "HSE06-D3(BJ)": 2.8}, "dipole_e_Å": -0.32}, {"state": "the surface after the step", "is": "a minimum", "energy_eV": -2.36, "lengths_Å": {"O143–C6": 1.46, "H144–C11": 1.1, "O143–H144": 2.49}, "stiff_vibrations_per_cm": [1309, 1347, 1372, 1414, 2998, 3003, 3059, 3741], "bonded_neighbours_Å": {"C6": "O143 1.46, C11 1.52, C10 1.52, C30 1.56", "C11": "H144 1.10, C6 1.52, C35 1.52, C7 1.52", "O143": "H145 0.96, C6 1.46", "H144": "C11 1.10"}, "bader_charges_e": {"C6": 0.44, "C11": 0.03, "O143": -1.09, "H144": -0.05, "sum over the atoms from the gas": -0.6}, "gap_eV": {"r²SCAN+rVV10": 3.35, "HSE06-D3(BJ)": 3.83}, "band_edges_from_the_vacuum_eV": {"r²SCAN+rVV10": {"highest_filled": -4.02, "lowest_empty": -0.67}, "HSE06-D3(BJ)": {"highest_filled": -4.51, "lowest_empty": -0.67}}, "dipole_e_Å": -0.03}]}, "structures": {"about": "Positions in Å of the reacting groups and the atoms that hold them, with the vacuum along +z. The slab is periodic in its plane, so two bonded atoms may be printed a cell apart. The minima and saddles are r²SCAN+rVV10's.", "the surface before the step": "C6 3.79 2.76 10.52; C7 6.28 2.68 10.60; C10 2.53 3.54 10.60; C11 5.01 3.47 10.52; C30 3.78 1.74 9.40; C35 5.03 4.48 9.40", "the surface after the step": "C6 3.77 2.72 10.65; C7 6.29 2.69 10.62; C10 2.51 3.56 10.60; C11 5.04 3.56 10.60; C30 3.77 1.77 9.42; C35 5.03 4.46 9.38; O143 3.77 2.07 11.95; H144 5.04 4.16 11.52; H145 3.78 2.79 12.59"}, "run_times": ["relaxations with the learned potential PET-MAD and D3(BJ) (142 atoms): 33 s on 8 vCPUs (Intel Xeon).", "search for the step's paths with the learned potential PET-MAD and D3(BJ), 2 runs (145 atoms): 4,775 to 6,673 s each on 16 vCPUs (AMD EPYC).", "r²SCAN+rVV10 relaxation in our DFT code, with the learned potential PET-MAD choosing the steps, 12 runs (142 to 145 atoms): 71 to 334 s each on 16 vCPUs (AMD EPYC, Intel Xeon).", "r²SCAN+rVV10 single point in our DFT code, with a search for lower electronic states, 12 runs (142 to 145 atoms): 201 to 416 s each on 16 vCPUs (AMD EPYC 9755, Intel Xeon, Intel Xeon 6975P-C, Intel Xeon Platinum 8488C).", "r²SCAN+rVV10 relaxation of a molecule in our DFT code, with the learned potential PET-MAD choosing the steps (3 atoms): 17 s on 8 vCPUs (AMD EPYC).", "r²SCAN+rVV10 single point of a molecule in our DFT code, with a search for lower electronic states (3 atoms): 13 s on 8 vCPUs (AMD EPYC).", "r²SCAN+rVV10 search for saddles and their ends in our DFT code, with the learned potential PET-MAD choosing the steps, 2 runs (145 atoms): 26,131 to 26,609 s each on 16 vCPUs (Intel Xeon).", "search for the lowest product with the learned potential PET-MAD and D3(BJ) (145 atoms): 542 s on 16 vCPUs (AMD EPYC).", "rev-vdW-DF2 single point of a molecule in our DFT code, with a search for lower electronic states (3 atoms): 9 s on 8 vCPUs (AMD EPYC).", "RPBE single point of a molecule in our DFT code, with a search for lower electronic states (3 atoms): 5 s on 8 vCPUs (AMD EPYC).", "HSE06-D3(BJ) single point of a molecule in our DFT code, with a search for lower electronic states (3 atoms): 10 s on 8 vCPUs (AMD EPYC).", "ωB97M-V single point of a molecule in our DFT code, with a search for lower electronic states (3 atoms): 30 s on 8 vCPUs (AMD EPYC).", "rev-vdW-DF2 single point in our DFT code, with a search for lower electronic states, 6 runs (142 to 145 atoms): 114 to 315 s each on 16 vCPUs (Intel Xeon).", "RPBE single point in our DFT code, with a search for lower electronic states, 6 runs (142 to 145 atoms): 51 to 137 s each on 16 vCPUs (AMD EPYC, Intel Xeon).", "HSE06-D3(BJ) single point in our DFT code, with a search for lower electronic states, 6 runs (142 to 145 atoms): 16 to 25 s each on one H100.", "ωB97M-V single point in our DFT code, with a search for lower electronic states, 6 runs (142 to 145 atoms): 32 to 61 s each on one H100.", "r²SCAN+rVV10 force constants by finite differences in our DFT code, 6 runs (142 to 145 atoms): 851 to 4,067 s each on 16 vCPUs (AMD EPYC, Intel Xeon, Intel Xeon Platinum 8488C).", "r²SCAN+rVV10 force constants by finite differences in our DFT code (3 atoms): 33 s on 8 vCPUs (AMD EPYC)."]}